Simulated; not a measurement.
{"material": "amorphous Sn₇₅Ga₁₇In₈ oxide", "family": "amorphous oxide semiconductors", "design": {"base": "Sn", "second": "In", "second_percent": 8, "third": "Ga", "third_percent": 17, "fourth": null, "fourth_percent": 0}, "nominal_atomic_percent": {"Ga": 5.91, "In": 2.78, "O": 65.22, "Sn": 26.09}, "method": "One cell of this glass, which learned potentials quenched from the melt and DFT then relaxed. One cell's values scatter about the glass's. Springs kept the hot anions from pairing. So fast a quench leaves more disorder than a real glass has, and the composition may really crystallise or unmix. VASP then calculated the cells in r²SCAN+rVV10 at one k-point, without spin. A cell counts as relaxed if no force is over 0.15 eV/Å. A learned potential proposes how the ions follow a strain or a field, and directions in which it slides are pinned. That can leave one cell's modulus a fifth too high. The moduli are Voigt's averages, an upper bound. Neighbours are counted within 1.32 times the cation's usual distance to its three nearest anions, and their means are over the cations. The mean bond length averages each kind of bond's median. The formation energy is from the elements' crystals and molecules, whose runs had their own cutoff and k-meshes, with no correction. The electrons' responses are plain r²SCAN's. ε∞ is from our DFT code, by perturbation theory on a 3×3×3 mesh, with the cells as VASP had relaxed them. The ions' part of κ is VASP's, with Born charges from a finite field at one k-point. The spectrum is VASP's, of independent electrons on a 3×3×3 mesh, with the empty bands raised by HSE06's shift. Tauc's line is fitted where α is 30,000 to 200,000 per cm, and no gap is given where it ends well below the cells' lowest transitions. The index is at 633 nm, from our DFT code's ε∞, with that spectrum's dispersion.", "check_against_measurements": {"summary": "Against measurements on dense films and bulk glasses of oxides and oxynitrides, this method's mean error, and its root-mean-square error in a change, were: density 1% low and 5% (45 cases); Young's modulus 18% low and 21% (29 cases); index 1% high and 3% (34 cases); dielectric constant κ 3% low and 37% (76 cases); Tauc gap 13% low and 23% (31 cases, and 1 with no value). Over amorphous materials of all sorts, they were 1% high and 2% for 50 bond lengths, and 1% high and 13% for 53 coordination numbers. No formation energy or thermal conductivity was compared. Those cases had ε∞ from VASP's finite field at one k-point, so the index and κ with our DFT code's ε∞ haven't been compared with measurements.", "properties": {"density": {"bar": "met", "least_change_taken_as_resolved": "12%"}, "Young's modulus": {"bar": "missed, with an error in a change of 21% (23% among films), against a bar of 11% and 64% for predicting no change", "least_change_taken_as_resolved": "26%"}, "refractive index": {"bar": "missed, with an error in a change of 4.1% among films, against a bar of 3.5% and 19% for predicting no change", "least_change_taken_as_resolved": "7%"}, "dielectric constant κ": {"bar": "missed, with an error in a change of 37% (45% among films), against a bar of 15% and 90% for predicting no change", "least_change_taken_as_resolved": "57%"}, "mean bond length": {"bar": "missed, with an error in a change of 2.7% among films, against a bar of 2% and 22% for predicting no change", "least_change_taken_as_resolved": "4%"}, "mean coordination number": {"bar": "missed, with an error in a change of 13% (15% among films), against a bar of 10% and 69% for predicting no change", "least_change_taken_as_resolved": "17%"}}}, "atoms_in_the_cell": {"Ga": 6, "In": 4, "O": 67, "Sn": 26}, "density_g_per_cm3": 6.169, "youngs_modulus_gpa": 111.96, "mean_coordination": 5.694, "mean_bond_length_angstrom": 2.062, "formation_energy_ev_per_atom": -1.756, "static_dielectric_constant": 13.129, "refractive_index": 2.073, "bulk_modulus_gpa": 99.111, "shear_modulus_gpa": 42.677, "electronic_dielectric_constant": 4.088, "hse06_gap_between_levels_at_gamma_ev": 2.301, "failures": [], "structure_from_the_learned_potential": {"cubic_cell_side_angstrom": 11.098, "positions_angstrom": {"Ga": [[1.694, 10.094, 1.261], [7.385, 3.715, 10.413], [5.19, 5.374, 2.883], [0.788, 7.275, 0.749], [9.425, 1.174, 0.398], [2.373, 4.494, 5.127]], "In": [[7.267, 6.89, 10.074], [9.83, 0.052, 7.055], [9.553, 8.616, 4.82], [7.235, 8.981, 7.155]], "O": [[7.967, 6.369, 8.21], [6.787, 8.904, 9.404], [9.445, 0.203, 2.042], [1.841, 10.886, 10.62], [4.947, 7.128, 10.28], [5.789, 10.268, 4.175], [5.602, 7.437, 7.425], [8.946, 8.148, 2.852], [0.7, 9.012, 5.492], [2.875, 8.152, 8.358], [0.626, 1.175, 3.363], [3.556, 2.79, 10.403], [7.413, 8.374, 5.078], [8.645, 10.728, 10.715], [0.05, 9.08, 0.986], [6.109, 5.037, 9.499], [1.26, 3.0, 8.644], [0.408, 7.186, 7.84], [5.861, 3.648, 0.537], [8.253, 5.248, 6.081], [10.315, 4.791, 8.119], [3.207, 4.92, 8.866], [9.735, 2.824, 5.33], [3.194, 0.295, 1.455], [0.503, 1.207, 6.209], [1.216, 4.61, 6.671], [3.82, 8.628, 5.257], [2.482, 10.495, 6.507], [2.898, 0.956, 8.689], [4.663, 8.943, 2.362], [1.45, 6.941, 2.884], [7.127, 9.509, 1.498], [10.449, 6.686, 5.114], [6.89, 3.04, 5.94], [10.162, 1.702, 8.284], [1.304, 6.121, 10.511], [2.67, 6.393, 5.399], [7.693, 3.098, 8.628], [5.337, 1.913, 3.388], [9.286, 8.527, 6.969], [5.256, 1.174, 6.247], [4.004, 4.325, 3.997], [10.634, 6.118, 1.547], [3.442, 0.515, 4.37], [8.205, 2.242, 3.346], [5.321, 6.843, 4.008], [5.219, 3.037, 8.059], [5.269, 4.982, 6.279], [11.021, 1.688, 10.989], [1.023, 4.099, 3.968], [5.832, 0.718, 1.173], [4.138, 5.733, 1.287], [9.131, 5.05, 3.218], [8.196, 5.221, 11.088], [2.363, 8.356, 0.746], [6.65, 6.791, 1.928], [1.793, 9.8, 3.233], [3.169, 3.01, 6.1], [9.57, 10.733, 4.989], [4.581, 9.801, 10.617], [5.313, 10.004, 7.496], [8.084, 2.412, 0.508], [0.186, 10.33, 8.364], [6.605, 4.209, 3.201], [8.811, 7.73, 0.155], [7.789, 0.006, 7.431], [5.806, 0.805, 9.651]], "Sn": [[6.814, 4.682, 7.54], [1.514, 0.16, 4.809], [4.397, 4.651, 10.585], [3.735, 0.712, 10.577], [4.2, 7.772, 0.879], [6.511, 1.492, 7.845], [4.594, 6.792, 5.85], [1.176, 5.439, 8.682], [9.182, 9.415, 1.217], [2.111, 8.107, 4.295], [6.628, 10.464, 10.831], [9.838, 1.225, 3.808], [10.979, 3.074, 6.992], [1.356, 9.0, 7.473], [4.978, 2.936, 5.16], [6.509, 8.444, 3.27], [11.085, 5.635, 3.477], [8.163, 3.916, 4.587], [8.618, 6.284, 1.629], [4.656, 0.058, 2.762], [3.245, 2.909, 8.182], [4.414, 10.518, 5.81], [6.662, 2.482, 1.988], [0.776, 1.012, 9.349], [4.703, 8.631, 8.861], [9.682, 6.452, 7.076]]}}, "structure_relaxed_by_dft": {"cubic_cell_side_angstrom": 11.068, "positions_angstrom": {"Ga": [[1.696, 10.077, 1.255], [7.369, 3.705, 10.369], [5.164, 5.357, 2.862], [0.799, 7.253, 0.755], [9.41, 1.171, 0.395], [2.356, 4.473, 5.098]], "In": [[7.254, 6.873, 10.046], [9.798, 0.026, 7.056], [9.533, 8.596, 4.801], [7.219, 8.941, 7.145]], "O": [[7.953, 6.379, 8.18], [6.767, 8.877, 9.388], [9.427, 0.192, 2.04], [1.848, 10.843, 10.574], [4.918, 7.095, 10.253], [5.787, 10.255, 4.171], [5.59, 7.398, 7.413], [8.932, 8.114, 2.84], [0.686, 8.988, 5.47], [2.875, 8.097, 8.305], [0.624, 1.179, 3.363], [3.533, 2.79, 10.388], [7.399, 8.339, 5.068], [8.627, 10.696, 10.673], [0.056, 9.055, 0.986], [6.095, 5.039, 9.467], [1.253, 3.0, 8.635], [0.405, 7.156, 7.826], [5.837, 3.655, 0.535], [8.224, 5.24, 6.058], [10.272, 4.771, 8.109], [3.206, 4.919, 8.821], [9.709, 2.814, 5.312], [3.185, 0.318, 1.451], [0.516, 1.209, 6.22], [1.199, 4.594, 6.643], [3.826, 8.61, 5.229], [2.473, 10.445, 6.498], [2.905, 0.955, 8.653], [4.636, 8.927, 2.374], [1.459, 6.915, 2.871], [7.107, 9.486, 1.506], [10.425, 6.66, 5.097], [6.869, 3.021, 5.91], [10.124, 1.689, 8.281], [1.317, 6.1, 10.479], [2.649, 6.38, 5.391], [7.686, 3.094, 8.584], [5.32, 1.917, 3.375], [9.277, 8.52, 6.955], [5.225, 1.175, 6.252], [3.978, 4.311, 3.974], [10.605, 6.097, 1.534], [3.431, 0.536, 4.368], [8.18, 2.235, 3.32], [5.307, 6.824, 4.001], [5.21, 3.041, 8.064], [5.247, 4.96, 6.254], [11.021, 1.682, 10.982], [1.01, 4.069, 3.927], [5.823, 0.714, 1.172], [4.095, 5.719, 1.288], [9.103, 5.032, 3.208], [8.197, 5.198, 11.058], [2.368, 8.338, 0.731], [6.609, 6.782, 1.901], [1.796, 9.784, 3.221], [3.153, 2.993, 6.081], [9.537, 10.708, 4.982], [4.566, 9.771, 10.598], [5.296, 9.967, 7.487], [8.056, 2.394, 0.493], [0.186, 10.289, 8.364], [6.59, 4.209, 3.18], [8.792, 7.708, 0.15], [7.76, 0.001, 7.41], [5.791, 0.807, 9.625]], "Sn": [[6.789, 4.682, 7.516], [1.51, 0.165, 4.807], [4.373, 4.652, 10.55], [3.733, 0.722, 10.547], [4.2, 7.754, 0.884], [6.495, 1.493, 7.823], [4.571, 6.771, 5.841], [1.166, 5.409, 8.657], [9.164, 9.385, 1.209], [2.109, 8.092, 4.281], [6.613, 10.435, 10.803], [9.805, 1.218, 3.796], [10.931, 3.063, 6.983], [1.343, 8.961, 7.459], [4.958, 2.923, 5.139], [6.483, 8.428, 3.271], [11.054, 5.616, 3.454], [8.135, 3.903, 4.57], [8.587, 6.265, 1.628], [4.638, 0.069, 2.761], [3.237, 2.906, 8.148], [4.404, 10.492, 5.802], [6.64, 2.481, 1.97], [0.782, 1.013, 9.327], [4.685, 8.598, 8.843], [9.658, 6.434, 7.052]]}}, "run_times": ["r²SCAN response to a field in our DFT code, 4 runs (98 to 103 atoms): 29 to 32 s each on one H100."]}